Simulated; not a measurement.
{"formula": "Ag2Au2In", "space_group": "C2/m", "property": "electric field gradients and quadrupole couplings", "method": {"name": "r²SCAN", "program": "dft", "known_error": "These runs use's own PAW data, which differ from the ground state's."}, "notes": ["The gradients are for atoms at rest. Vzz is the tensor's principal value of largest size. A coupling is the size of eQVzz/h, for the isotope's tabulated quadrupole moment Q (Stone, IAEA, INDC(NDS)-0833, 2021). A site's number counts its element's sites in the structure's order.", "Spin–orbit coupling is left out, which can move the gradients at and beside Au and In. In our tests it moved some heavy elements' by next to nothing, and Bi's in Bi₂Se₃ by over half."], "caution": "Some of these results are doubtful; see the notes after them.", "values": {"sites": {"Ag1": {"Vzz_1e21_V_per_m2": 2.48, "asymmetry": 0.21}, "Ag2": {"Vzz_1e21_V_per_m2": 2.32, "asymmetry": 0.02}, "Au1": {"Vzz_1e21_V_per_m2": -4.62, "asymmetry": 0.51, "Vzz_axis": "at 54° to its shortest bond (to In)", "isotope": "197Au", "quadrupole_coupling_size_MHz": 61.0, "highest_NQR_line_MHz": 31.8}, "Au2": {"Vzz_1e21_V_per_m2": -7.55, "asymmetry": 0.31, "Vzz_axis": "towards a neighbouring Au", "isotope": "197Au", "quadrupole_coupling_size_MHz": 99.9, "highest_NQR_line_MHz": 50.7}, "In": {"Vzz_1e21_V_per_m2": 1.02, "asymmetry": 0.94, "isotope": "115In", "quadrupole_coupling_size_MHz": 19.0, "highest_NQR_line_MHz": 2.92}}}, "structure": {"cell": {"a": 9.295, "b": 4.184, "c": 9.335, "beta": 88.94}, "sites": [["Ag", "4i", 0.0498, 0, 0.3516], ["Ag", "4i", 0.1495, 0, 0.0473], ["Au", "4i", 0.3509, 0, 0.451], ["Au", "4i", 0.4537, 0, 0.1502], ["In", "4i", 0.2478, 0, 0.7476]], "relaxed_in": "r²SCAN", "starting_structure": "a calculated one from the Alexandria database"}, "ground_state": {"method": "r²SCAN", "program": "dft", "energy_above_hull_meV_per_atom": 26, "magnetic_order": "none"}, "notes_on_the_results": {"notes": ["By Löwdin's projections in the DFT code, Au1's d orbitals hold 9.74 electrons, and dxy + dx²−y² − (dxz + dyz)/2 − dz² is −0.02, with z along the axis of Vzz; Au2's d orbitals hold 9.74 electrons, and dxy + dx²−y² − (dxz + dyz)/2 − dz² is −0.02, with z along the axis of Vzz. These counts move charge from anions to cations, so they compare only between sites with like neighbours, and to about 0.03 electron. A positive imbalance makes Vzz more positive, but uneven p orbitals, which aren't counted, often outweigh it.", "The gradient at Au1 and Au2 is less sure than the known error says. Those of linear gold(I) were 11 to 38% too small, and those of square-planar gold(III) up to 1.9 mm/s off, most of all where the measured one is near zero.", "At Ag1, Ag2 and In, a coarser mesh of k-points may change the gradient by up to a quarter, or by 0.04 × 10²¹ V/m² where it is small.", "Where the asymmetry is near 1, Vzz's sign and axis say little.", "The remaining notes are on the crystal's structure and ground state.", "Another structure of this formula, one from Alexandria in space group C2/c, lies 5 meV per atom below the crystal."]}, "run_times": {"this_property": ["r²SCAN single point with electric field gradients (10 atoms, 2,430 k-points): 50 s on 16 vCPUs (Intel Xeon).", "r²SCAN single point with electric field gradients on a coarser k-mesh as a check (10 atoms, 1,024 k-points): 45 s on 16 vCPUs (Intel Xeon).", "r²SCAN single point (10 atoms, 576 k-points): 17 s on 16 vCPUs (AMD EPYC).", "Together these used 30 vCPU-minutes."]}}